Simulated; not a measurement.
{"series": "Substitutes for P, and its vacancy, at the 30° Shockley partial (In core) in InP", "what_changes": "the defect", "about": "These values are gathered from the members' own records, and the series may have further members that aren't given here. A pair of members is compared in the methods that have both. The methods disagree on it if two put it in opposite orders, each by more than any stated margin, and it's otherwise too close to tell if one is within that margin. Signs are counted likewise. A percentage is null where the mean size is within the margin. Agreement between methods doesn't show that they're right.", "quantities": [{"quantity": "the binding energy at the best place found, with the Fermi level at mid-gap unless a note says otherwise, in eV (positive for attraction)", "methods_and_checks": ["Plane-wave PAW DFT, on periodic arrays of dislocations 1 to 4 nm apart. r²SCAN relaxed the structures, and the other methods are single points. This kind of calculation missed its small check against measurements. In Si, r²SCAN binds neutral O 44% and neutral B 90% more strongly than measured, and neutral Au 53% more weakly, though measurements average over sites. A weaker check of sites, mostly against images of nitride alloys, passed with 9 of 10: in eight cases in GaN, AlN and diamond (four from one experiment) r²SCAN puts the solute on the observed side of the core, as its size alone would, and in GaN it picks the dislocation that gathers more Al, but not the one that gathers more Mg. Binding energies in other hosts, and the charge levels, are unchecked."], "members": [{"member": "vacancy", "note": "Its charge is +1 at the core and +1 in the perfect crystal. Its Fermi level is 65% of the way up the gap. Its record lists doubts.", "r²SCAN": 1.09, "HSE06": 1.03, "dielectric-dependent r²SCAN hybrid": 1.03}, {"member": "C", "note": "Its charge is +1 at the core and −1 in the perfect crystal. Its Fermi level is 65% of the way up the gap. Its record lists doubts.", "r²SCAN": 0.48, "HSE06": 0.62, "dielectric-dependent r²SCAN hybrid": 0.42}, {"member": "N", "note": "Its Fermi level is 65% of the way up the gap.", "r²SCAN": 0.35, "HSE06": 0.38, "dielectric-dependent r²SCAN hybrid": 0.37}, {"member": "O", "note": "Its charge is +1 at the core and +1 in the perfect crystal. Its Fermi level is 65% of the way up the gap. Its record lists doubts.", "r²SCAN": 0.77, "HSE06": 0.81, "dielectric-dependent r²SCAN hybrid": 0.8}, {"member": "Si", "note": "Its charge is +1 at the core and −1 in the perfect crystal. Its Fermi level is 65% of the way up the gap. Its record lists doubts.", "r²SCAN": 0.43, "HSE06": 0.55, "dielectric-dependent r²SCAN hybrid": 0.36}, {"member": "S", "note": "Its charge is +1 at the core and +1 in the perfect crystal. Its Fermi level is 65% of the way up the gap. Its record lists doubts.", "r²SCAN": 0.37, "HSE06": 0.38, "dielectric-dependent r²SCAN hybrid": 0.38}, {"member": "Ga", "note": "Its charge is 0 at the core and −1 in the perfect crystal. Its Fermi level is 65% of the way up the gap.", "r²SCAN": 1.18, "HSE06": 1.32, "dielectric-dependent r²SCAN hybrid": 1.16}, {"member": "Ge", "note": "Its charge is +1 at the core and −1 in the perfect crystal. Its Fermi level is 65% of the way up the gap. Its record lists doubts.", "r²SCAN": 0.47, "HSE06": 0.6, "dielectric-dependent r²SCAN hybrid": 0.4}, {"member": "As", "note": "Its Fermi level is 65% of the way up the gap.", "r²SCAN": 0.1, "HSE06": 0.11, "dielectric-dependent r²SCAN hybrid": 0.1}, {"member": "Se", "note": "Its charge is +1 at the core and +1 in the perfect crystal. Its Fermi level is 65% of the way up the gap. Its record lists doubts.", "dielectric-dependent r²SCAN hybrid": 0.3}, {"member": "In", "note": "Its Fermi level is 65% of the way up the gap.", "r²SCAN": 1.19, "HSE06": 1.29, "dielectric-dependent r²SCAN hybrid": 1.21}, {"member": "Sb", "note": "Its Fermi level is 65% of the way up the gap.", "r²SCAN": 0.33, "HSE06": 0.33, "dielectric-dependent r²SCAN hybrid": 0.34}, {"member": "Te", "note": "Its charge is +1 at the core and +1 in the perfect crystal. Its Fermi level is 65% of the way up the gap. Its record lists doubts.", "r²SCAN": 0.38, "HSE06": 0.38, "dielectric-dependent r²SCAN hybrid": 0.39}, {"member": "Bi", "note": "Its Fermi level is 65% of the way up the gap.", "r²SCAN": 0.43, "HSE06": 0.43, "dielectric-dependent r²SCAN hybrid": 0.43}]}]}